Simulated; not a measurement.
{"formula": "HgSn2I4", "space_group": "R-3m", "property": "Mössbauer parameters", "of": {"nucleus": "119Sn"}, "method": {"name": "r²SCAN+rVV10", "program": "dft", "known_error": "In our tests its isomer shifts missed 27 measured ones by 0.12 mm/s on average, and its splittings were typically a quarter off, and too large for tin(II)."}, "notes": ["The parameters are for atoms at rest. Velocities are for the γ ray of 23.87 keV. The splitting has the sign of eQVzz, for the excited level's tabulated quadrupole moment Q of −132 mb (Stone, IAEA, INDC(NDS)-0833, 2021).", "The isomer shift is against CaSnO₃ or SnO₂, from the density at the nucleus by a straight line that is fitted to the measured shifts of 27 sites. How well it ranks similar crystals hasn't been tested.", "Spin–orbit coupling is left out, which can move the gradients at and beside Hg, Sn and I. In our tests it moved some heavy elements' by next to nothing, and Bi's in Bi₂Se₃ by over half.", "The remaining notes are on the crystal's structure and ground state.", "The gap of a halide in r²SCAN+rVV10 is typically 25 to 35% too narrow, by our tests.", "With spin–orbit coupling a gap in r²SCAN+rVV10 is usually too narrow, so it needn't be nearer the real one than the gap without."], "structure": {"cell": {"a": 4.444, "c": 49.647}, "sites": [["Hg", "3a", 0, 0, 0], ["Sn", "6c", 0, 0, 0.4288], ["I", "6c", 0, 0, 0.1333], ["I", "6c", 0, 0, 0.2757]], "relaxed_in": "r²SCAN+rVV10", "starting_structure": "a calculated one from the Alexandria database"}, "values": {"sites": {"Sn": {"isomer_shift_mm_per_s": 4.04, "quadrupole_splitting_mm_per_s": -0.05, "Vzz_1e21_V_per_m2": 0.63, "asymmetry": 0, "Vzz_axis": "along c"}}}, "ground_state": {"method": "r²SCAN+rVV10", "program": "dft", "energy_above_hull_meV_per_atom": 55, "magnetic_order": "none"}, "notes_on_the_results": {"notes": ["By Löwdin's projections, Sn's valence shell holds 1.98 s and 1.69 p electrons, of which the p orbital along the axis of Vzz holds 0.56 electrons, and the two across it 0.57 each on average. These counts move charge from anions to cations, so they compare only between sites with like neighbours, and to about 0.03 electron. In our tests an imbalance of under 0.2 electron followed the gradient poorly. In a few test crystals an s electron was worth about +3.6 mm/s of shift, and a p electron −0.4."]}, "run_times": {"this_property": ["r²SCAN+rVV10 single point with electric field gradients (7 atoms, 169 k-points): 31 s on 4 vCPUs (Intel Xeon).", "r²SCAN+rVV10 single point (7 atoms, 169 k-points): 43 s on 4 vCPUs (Intel Xeon).", "Together these used 4.9 vCPU-minutes."]}}